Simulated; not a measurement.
{"formula": "Na3Pb2PaSe6", "space_group": "C2/m", "property": "spin–orbit splittings at the band edges", "method": {"name": "r²SCAN with spin–orbit coupling", "program": "dft", "known_error": "In our tests on 11 semiconductors with no atom heavier than tellurium, r²SCAN's split-off energies were typically 5% under the measured ones (in Carrier and Wei, arXiv:cond-mat/0403409), while its gaps are usually too narrow, and its spin splittings have had only one test against measurement (Sakano et al., arXiv:1205.3005)."}, "notes": ["The bands, and so the gap, were made self-consistent with spin–orbit coupling, with no atom moved.", "The crystal has an inversion, which with time reversal keeps every level twofold, so no band's spins are split.", "Coordinates of k are in the reciprocal axes of the conventional cell.", "The remaining notes are on the crystal's structure and ground state.", "Few compounds of Pa have been made, so a missing competing phase is likelier than usual.", "Without spin–orbit coupling, the gap in r²SCAN+rVV10 of a compound of Pb, Bi or Po can be far wider than the real one, as it is in PbTe and Bi₂Te₃.", "With spin–orbit coupling a gap in r²SCAN+rVV10 is usually too narrow, so it needn't be nearer the real one than the gap without."], "values": {"r²SCAN_gap_without_the_coupling_eV": 1.46, "r²SCAN_gap_with_the_coupling_eV": 1.28, "valence_top_at": "zone-boundary point k = (0, 1, 0)", "conduction_bottom_at": "near k = (0.67, 0, −0.08)", "valence_spin_splitting_meV": 0, "valence_spin_splitting_coefficient_α_eV_Å": 0, "conduction_spin_splitting_meV": 0, "conduction_spin_splitting_coefficient_α_eV_Å": 0}, "structure": {"cell": {"a": 7.422, "b": 12.858, "c": 7.206, "beta": 110.29}, "sites": [["Na", "2a", 0, 0, 0], ["Na", "4g", 0, 0.3254, 0], ["Pb", "4h", 0, 0.1653, 0.5], ["Pa", "2d", 0, 0.5, 0.5], ["Se", "4i", 0.2739, 0, 0.7377], ["Se", "8j", 0.234, 0.3462, 0.7405]], "relaxed_in": "r²SCAN+rVV10", "starting_structure": "a calculated one from the Alexandria database"}, "ground_state": {"method": "r²SCAN+rVV10", "program": "dft", "energy_above_hull_meV_per_atom": 0, "magnetic_order": "none"}, "notes_on_the_results": {"notes": ["Without the coupling, neither edge is a threefold level that lies clear of the other bands, so no split-off energy is given."]}, "run_times": {"this_property": ["r²SCAN single point, 2 runs (12 atoms): 11 s (36 k-points) and 30 s (5×5×5 k-mesh) on 4 vCPUs (Intel Xeon).", "r²SCAN single point with band energies, 2 runs (12 atoms, 36 k-points): 11 s (bands at 78 k-points) and 11 s (bands at 73 k-points) on 16 vCPUs (Intel Xeon).", "r²SCAN+SOC single point with band energies (12 atoms, 36 k-points, with a search for the band edges over many further k-points): 18 s on 16 vCPUs (Intel Xeon).", "Together these used 13 vCPU-minutes."]}}